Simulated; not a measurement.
{"formula": "Ti4Ge3Si", "space_group": "P2_1/m", "property": "surface energy and work function", "of": {"face": "(1 0 0)", "termination": "2 Ti, with 2 Ge at 0.16 Å beneath it as cut"}, "method": {"name": "r²SCAN on a slab", "program": "dft", "known_error": "In our r²SCAN tests, work functions were 0.2 eV too low on average and up to 0.7 (37 faces of 16 crystals), and five elements' mean surface energies within 21% of measurement; compounds' are untested."}, "notes": ["The surface stress is rough: in our test on one face of a metal, it went from 0.8 to 1.9 N/m with the mesh and the thickness.", "The cut breaks 24.4 Ti–Ti (3.21 to 3.31 Å), 20.3 Ti–Ge (2.58 to 2.95 Å), 8.1 Ge–Ge (2.55 to 2.57 Å) and 4.1 Ti–Si (2.56 Å) bonds per nm², for the two new faces together.", "The slab is bare and stoichiometric. A learned potential (PET-OMat) chose its cut and starting positions, from which r²SCAN relaxed it. A reconstruction may have been missed, and no other thickness was tried."], "structure": {"cell": {"a": 5.078, "b": 3.701, "c": 13.306, "beta": 90.22}, "sites": [["Ti", "2e", 0.1244, 0.25, 0.3367], ["Ti", "2e", 0.1334, 0.25, 0.8349], ["Ti", "2e", 0.3629, 0.25, 0.5926], ["Ti", "2e", 0.3672, 0.25, 0.0892], ["Ge", "2e", 0.6518, 0.25, 0.7735], ["Ge", "2e", 0.8376, 0.25, 0.5248], ["Ge", "2e", 0.8414, 0.25, 0.0261], ["Si", "2e", 0.6491, 0.25, 0.2731]], "relaxed_in": "r²SCAN", "starting_structure": "an ordered model of a disordered alloy, made by putting other elements into a structure from the Materials Project or the Crystallography Open Database and relaxing it with the learned potential PET-OMat", "slab": {"atoms": 48, "thickness_A": 15.2, "surface_cell": {"a": 3.7, "b": 13.31, "gamma": 90.0}}}, "values": {"surface_energy_J_per_m2": 1.49, "work_function_eV": 4.03, "tensile_surface_stress_averaged_over_directions_N_per_m": 1.6, "outer_atoms_move_out_from_slab_middle_A": {"Ti": -0.23}}, "ground_state": {"method": "r²SCAN", "program": "dft", "energy_above_hull_meV_per_atom": 32, "magnetic_order": "none"}, "notes_on_the_results": {"notes": ["Another cut of this face gives 1.48 J/m²."]}, "run_times": {"this_property": ["The learned potential PET-OMat, first guess at the structure, which DFT may not use (16 atoms): 8 s on 4 vCPUs (Intel Xeon).", "The learned potential PET-OMat, screening and relaxations of candidate slabs, 3 runs (at most 112 atoms): from 32 s (1 face) to 3.3 min (15 faces) on 16 vCPUs, summing to 4.8 min.", "r²SCAN relaxation in a fixed cell, 4 runs (cell with vacuum, 5 steps): from 18 s (16 atoms, 80 k-points) to 1.9 min (80 atoms, 16 k-points) on 16 vCPUs (AMD EPYC), summing to 4.2 min.", "r²SCAN single point, 7 runs: from 21 s (16 atoms, 165 k-points, cell with vacuum) to 1.7 min (80 atoms, 33 k-points, cell with vacuum) on 16 vCPUs, summing to 6.1 min.", "Together these used 4.0 vCPU-hours.", "These runs were for 4 cuts of its faces together."]}}